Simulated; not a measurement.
{"formula": "BiTaO4", "space_group": "Pnna", "property": "relaxed structure and ground state", "method": {"name": "PBE", "program": "dft", "in_general": "The crystal is relaxed with density functional theory in a plane-wave PAW code, using PBE, a GGA functional, with spin. DFT starts from a learned potential's guess (PET-MAD or PET-OMat) where that lies near the starting structure, and from the starting structure too where the guess goes far. A few collinear magnetic orders are tried wherever a moment survives, and the relaxation keeps the starting symmetry unless such an order lowers it. All this is at 0 K, for perfectly ordered crystals, without zero-point energy, spin–orbit coupling, a Hubbard U or long-range dispersion forces.", "caveats": ["Spin–orbit coupling, which is left out, may narrow this gap. In our tests on 266 insulators with bismuth, pooled over methods from PBE and r²SCAN to hybrids and G₀W₀, it took 0.45 eV off the gap in the median, and up to 1.7."]}, "structure": {"cell": {"a": 5.738, "b": 11.909, "c": 5.04}, "sites": [["Bi", "4c", 0.25, 0, 0.2175], ["Ta", "4d", 0.6343, 0.25, 0.25], ["O", "8e", 0.0832, 0.0978, 0.9096], ["O", "8e", 0.1484, 0.6969, 0.006]], "relaxed_in": "PBE", "starting_structure": "a measured one from the Crystallography Open Database", "before_relaxation": {"space_group": "Pnna", "cell": {"a": 5.638, "b": 11.773, "c": 4.961}, "sites": [["Bi", "4c", 0.25, 0, 0.2208], ["Ta", "4d", 0.6371, 0.25, 0.25], ["O", "8e", 0.081, 0.093, 0.906], ["O", "8e", 0.136, 0.697, 0.037]]}}, "values": {"volume_Å3_per_atom": 14.35, "density_g_per_cm3": 8.75, "formation_energy_eV_per_atom": -2.22, "band_gap_eV": 3.04, "least_direct_gap_eV": 3.07, "magnetic_order": "none"}, "measured": ["Measured at an unlisted temperature: a = 5.638 Å, b = 11.773 Å and c = 4.961 Å (Lee et al., Journal of Solid State Chemistry 174, 310, 2003; COD 1532721). The relaxed volume is 4.6% larger. In the measured cell, the relaxed fractional coordinates put every atom within 0.17 Å of its measured place."], "notes_on_the_results": {"notes": ["Relaxed BiTaO₄: space group Pnna, 24 atoms in the primitive cell, 14.35 Å³ per atom, 8.75 g/cm³", "Neighbours: Bi has 6 O (2 at 2.16, 2 at 2.33 and 2 at 2.79 Å). Ta has 6 O (2 at 1.90, 2 at 2.00 and 2 at 2.13 Å) [TaO₆ octahedron, uneven bonds, angles 81 to 98°]. O1 has 1 Ta at 2.00 Å and 2 Bi at 2.16 and 2.33 Å. O2 has 2 Ta at 1.90 and 2.13 Å (142° apart) and 1 Bi at 2.79 Å. The shortest Bi–Bi distance is 3.61 Å, Bi–Ta 3.71 Å and Ta–Ta 3.82 Å.", "DFT ends in this structure both from the starting structure and from a learned potential's guess.", "Formation energy: −2.220 eV per atom, from rhombohedral Bi (space group R-3m), bcc Ta (space group Im-3m) and O₂ molecules.", "Magnetism: no moments survive from a start with parallel spins.", "Band gap (PBE): 3.04 eV, indirect, from Γ to a point near k = (0.19, 0, 0). At their nearest, the two edges' k-points lie 0.21 Å⁻¹ apart. The least direct gap is 3.07 eV, at Γ. Spin–orbit coupling, which is left out, may narrow this gap. In our tests on 266 insulators with bismuth, pooled over methods from PBE and r²SCAN to hybrids and G₀W₀, it took 0.45 eV off the gap in the median, and up to 1.7. Here k is in the reciprocal axes of the conventional cell."]}, "run_times": {"this_calculation": ["PBE single point, 3 runs (24 atoms): from 22 s (120 k-points) to 39 s (24 k-points, spin-polarised) on 4 vCPUs (Intel Xeon), summing to 98 s.", "PBE relaxation, 2 runs (24 atoms): 1.8 min (16 k-points, 9 steps) and 1.9 min (24 k-points, 8 steps) on 4 vCPUs (Intel Xeon).", "PBE single point with band energies (24 atoms, 24 k-points, bands at 77 k-points): 9 s on 16 vCPUs (AMD EPYC).", "PBE single point with band energies (24 atoms, 24 k-points, bands at 14 k-points): 14 s on 4 vCPUs (Intel Xeon).", "Together these used 25 vCPU-minutes."]}}